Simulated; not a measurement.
{"formula": "Sr2Ca6Mn7FeO24", "space_group": "Amm2", "property": "Bader charges", "method": {"name": "r²SCAN+U (U = 1.7 eV on Mn and 2.5 eV on Fe), with Bader's analysis of the density", "program": "our DFT code", "known_error": "In our tests on over 100 crystals, our DFT code's and VASP's mean charges of an element differed by 0.01 e in the median, and by about 0.3 e at most, in perchlorates, where our DFT code's match a calculation with all the electrons."}, "notes": ["A Bader charge is not an oxidation state: in a salt it's usually smaller, and in an alloy it also counts how the atoms share the space.", "Our own script averages the atoms' charges, and gives any maximum of the density on a bond between two like atoms of a non-metal or metalloid to those atoms.", "Electrons between the atoms, as in an electride, count as an atom's unless the density has a maximum there.", "The remaining notes are on the crystal's structure and ground state.", "r²SCAN+U can choose the wrong magnetic order, or give one to a crystal that really has none."], "caution": "The crystal's structure or ground state is in some doubt; see the notes after the results.", "structure": {"cell": {"a": 7.509, "b": 10.621, "c": 10.621}, "sites": [["Sr", "4c", 0.2498, 0, -0.0004], ["Ca", "4c", 0.25, 0, 0.5], ["Ca", "8f", 0.2496, 0.2504, 0.2499], ["Mn", "2a", 0, 0, 0.2514], ["Mn", "2a", 0, 0, 0.748], ["Mn", "2b", 0.5, 0, 0.748], ["Mn", "4d", 0, 0.2482, 0.4998], ["Mn", "4e", 0.5, 0.2485, 0.4999], ["Fe", "2b", 0.5, 0, 0.2515], ["O", "4c", 0.2492, 0, 0.2535], ["O", "4c", 0.2499, 0, 0.7463], ["O", "4d", 0, 0.1242, 0.3758], ["O", "4d", 0, 0.124, 0.6238], ["O", "4d", 0, 0.128, 0.8717], ["O", "4d", 0, 0.1281, 0.1276], ["O", "4e", 0.5, 0.1239, 0.624], ["O", "4e", 0.5, 0.1243, 0.3765], ["O", "4e", 0.5, 0.1278, 0.8717], ["O", "4e", 0.5, 0.1286, 0.1275], ["O", "8f", 0.2497, 0.2466, 0.4997]], "relaxed_in": "r²SCAN+U (U = 1.7 eV on Mn and 2.5 eV on Fe)", "starting_structure": "a calculated one from the Materials Project"}, "values": {"mean_charges_e": {"Sr": 1.62, "Ca": 1.64, "Mn": 2.03, "Fe": 1.99, "O": -1.22}, "mean_basin_volumes_Å3": {"Sr": 14.6, "Ca": 11.5, "Mn": 6.3, "Fe": 6.3, "O": 11.5}}, "ground_state": {"method": "r²SCAN+U", "program": "our DFT code", "energy_above_hull_meV_per_atom": 60, "magnetic_order": "ferrimagnetic"}, "notes_on_the_results": {"notes": ["The remaining notes are on the crystal's structure and ground state.", "The crystal comes out as a metal with its U, which suits insulators: a U favours moments, and an order of charges or orbitals that would open a gap can be missed."]}, "run_times": {"this_property": ["Our DFT code, r²SCAN+U single point with Bader charges (40 atoms, 200 k-points, spin-polarised): 6.0 min on 16 vCPUs (Intel Xeon)."]}}